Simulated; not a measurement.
{"formula": "Ca2As", "space_group": "I4/mmm", "property": "relaxed structure and formation energy", "method": {"name": "r²SCAN+rVV10", "program": "dft", "known_error": "On compounds with a large volume per atom in our tests, it missed measured formation enthalpies by 0.06 eV per atom and volumes by 1.7% on average. Its competing phases and elements may have used any of our builds. Put on one zero, their energies agreed within 0.13 meV per atom in nine of ten, but about one magnetic run in fifty ended in another state."}, "notes": ["A learned potential took the relaxation's first steps, and DFT finished it. No distortion of lower symmetry was looked for, except any that an order of spins or orbitals brings, so the crystal may be unstable against one.", "The hull is built from a list of measured and predicted phases of these elements, in the same method. Most of those were relaxed by a learned potential and then loosely by DFT, which in a few left the potential's cell as it was.", "A label such as Ca1 counts that element's sites, in the structure's order.", "The formation energy is relative to fcc Ca and grey As.", "Our list of phases has no other structure of this formula, so none was compared."], "caution": "Some of these results are doubtful; see the notes after them.", "structure": {"cell": {"a": 4.529, "c": 15.754}, "sites": [["Ca", "4c", 0, 0.5, 0], ["Ca", "4e", 0, 0, 0.179], ["As", "4e", 0, 0, 0.3656]], "relaxed_in": "r²SCAN+rVV10", "before_relaxation": {"source": "a calculated one from the Materials Project", "space_group": "I4/mmm", "cell": {"a": 4.562, "c": 15.808}, "sites": [["Ca", "4c", 0, 0.5, 0], ["Ca", "4e", 0, 0, 0.1792], ["As", "4e", 0, 0, 0.3657]]}}, "values": {"formation_energy_eV_per_atom": -1.13, "energy_above_hull_meV_per_atom": 47, "cohesive_energy_eV_per_atom": 3.63, "band_gap_eV": 0.0, "states_at_fermi_level_per_eV_per_atom": 0.2, "unenhanced_sommerfeld_coefficient_mJ_per_K2_per_mol_of_atoms": 0.47, "density_g_per_cm3": 3.19, "volume_Å3_per_atom": 26.93, "magnetic_order": "none", "dimensions_of_bonding": 3, "is_polar": false, "nearest_neighbours_Å": {"Ca–As": 2.94}, "neighbours": {"Ca1": "4 As at 3.10 Å [CaAs₄ square, angles 86 to 94°]", "Ca2": "5 As (1 at 2.94 and 4 at 3.28 Å) [CaAs₅ square pyramid]", "As": "9 Ca (1 at 2.94, 4 at 3.10 and 4 at 3.28 Å)"}, "shortest_distances_of_other_pairs_Å": {"Ca–Ca": 3.2}, "lowest_mixture_of_other_formulas": [{"formula": "Ca5As3", "space_group": "P6_3/mcm", "share_of_atoms": 0.889, "formation_energy_eV_per_atom": -1.325, "structure_is_from": "the Materials Project"}, {"formula": "Ca", "share_of_atoms": 0.111}], "energy_above_that_mixture_meV_per_atom": 47}, "notes_on_the_results": {"notes": ["The states at the Fermi level are averaged over about 0.1 eV. Its bands overlap so little that this average may be what gives it most of them, so they and the Sommerfeld coefficient are only rough.", "Through its 4 As, Ca1 shares edges with 10 Ca, and corners with 12 Ca (Ca–As–Ca 131 to 133°). Through its 5 As, Ca2 shares edges with 12 Ca, and corners with 16 Ca (Ca–As–Ca 131 to 155°).", "The relaxed crystal is itself among the listed phases, one from the Materials Project, and the Materials Project or the COD lists a sample in its space group.", "No moments survive from a start with parallel spins.", "Any gap is under 0.05 eV, as the valence and conduction bands touch or nearly do."]}, "run_times": {"relaxation_and_ground_state": ["r²SCAN+rVV10 single point, 4 runs (6 atoms): from 7 s (243 k-points, light settings) to 10 s (243 k-points, spin-polarised, light settings) on 4 vCPUs (AMD EPYC), summing to 33 s.", "r²SCAN+rVV10 relaxation, 2 runs (6 atoms, 4 steps): 9 s (147 k-points) and 10 s (243 k-points) on 4 vCPUs (AMD EPYC).", "r²SCAN+rVV10 single point with band energies, 2 runs (6 atoms, 288 k-points): 11 s (bands at 31 k-points) and 19 s (bands at 128 k-points) on 4 vCPUs (AMD EPYC).", "r²SCAN+rVV10 single point with band energies (6 atoms, 288 k-points, bands at 545 k-points): 10 s on 16 vCPUs (AMD EPYC).", "Together these used 8.1 vCPU-minutes."]}}